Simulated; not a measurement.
{"formula": "Ta2Ni2Ga", "space_group": "Cmmm", "property": "Bader charges", "method": {"name": "r²SCAN, with Bader's analysis of the density", "program": "our DFT code", "known_error": "In our tests on over 100 crystals, our DFT code's and VASP's mean charges of an element differed by 0.01 e in the median, and by about 0.3 e at most, in perchlorates, where our DFT code's match a calculation with all the electrons."}, "notes": ["A Bader charge is not an oxidation state: in a salt it's usually smaller, and in an alloy it also counts how the atoms share the space.", "Our own script averages the atoms' charges, and gives any maximum of the density on a bond between two like atoms of a non-metal or metalloid to those atoms.", "Electrons between the atoms, as in an electride, count as an atom's unless the density has a maximum there.", "The values leave out spin–orbit coupling."], "structure": {"cell": {"a": 4.088, "b": 12.415, "c": 2.774}, "sites": [["Ta", "4i", 0, 0.1222, 0], ["Ni", "4j", 0, 0.3035, 0.5], ["Ga", "2c", 0.5, 0, 0.5]], "relaxed_in": "r²SCAN", "starting_structure": "a calculated one from the Alexandria database"}, "values": {"mean_charges_e": {"Ta": 0.92, "Ni": -0.74, "Ga": -0.37}, "mean_basin_volumes_Å3": {"Ta": 14.7, "Ni": 12.9, "Ga": 15.2}}, "ground_state": {"method": "r²SCAN", "program": "our DFT code", "energy_above_hull_meV_per_atom": 83, "magnetic_order": "none"}, "run_times": {"this_property": ["Our DFT code, r²SCAN single point with Bader charges (5 atoms, 1,152 k-points): 17 s on 4 vCPUs (AMD EPYC)."]}}